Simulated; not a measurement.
{"formula": "SiO2", "space_group": "Cc", "property": "Seebeck coefficient against doping and temperature", "of": {"carriers": "holes"}, "method": {"name": "Boltzmann equation at a constant relaxation time, on HSE06's bands with spin–orbit coupling, as our own script fitted them to its levels and r²SCAN's", "program": "The DFT code and BoltzTraP2 26.3.1", "known_error": "In our only tests with gaps over 1 eV in r²SCAN, on three oxides and TiCoSb, whose gaps reach 2.2 eV, it fell short of all 14 measured coefficients, typically by a third. Our checks add no k-points between the lines that a note describes, so a value can occasionally be off by several times what they show, above all where many bands cross near an edge, as in a supercell."}, "notes": ["Each mass is that of one parabolic band with as many holes and the same conductivity or Seebeck coefficient.", "The values without an axis are for grains of all orientations side by side. In so low a symmetry the axes are the conductivity's principal ones, which are found anew at each doping and temperature.", "While one sign of carrier conducts, the coefficient depends on how the relaxation time changes with energy, and not on its length. The second set of values has scattering in proportion to the density of states, which in doped crystals missed measurements by more, nearly always falling short, and sometimes had the wrong sign.", "Doping only moves the Fermi level in the static crystal's bands, which is crude at 10²¹ per cm³. Phonon drag and polarons are left out, and whether the crystal can be so doped or so heated isn't calculated.", "The remaining notes are on the crystal's structure and ground state.", "The gap in r²SCAN is typically 20 to 30% too narrow, by our tests."], "caution": "Some of these results are doubtful; see the notes after them.", "values": {"net_doping_per_cm3": [1e+18, 1e+19, 1e+20, 1e+21], "seebeck_coefficient_microvolt_per_K": {"300 K": [732, 534, 338, 151], "600 K": [799, 601, 402, 205], "900 K": [828, 629, 431, 232]}, "seebeck_coefficient_with_scattering_by_density_of_states_microvolt_per_K": {"300 K": [668, 471, 279, 122], "600 K": [768, 570, 373, 184], "900 K": [809, 611, 413, 217]}, "seebeck_coefficient_by_axis_microvolt_per_K": {"best conducting": {"300 K": [735, 537, 340, 153], "600 K": [798, 600, 402, 203], "900 K": [821, 622, 424, 224]}, "second": {"300 K": [718, 520, 324, 137], "600 K": [793, 594, 396, 202], "900 K": [838, 639, 441, 246]}, "third": {"300 K": [738, 539, 343, 159], "600 K": [825, 626, 429, 236], "900 K": [874, 676, 477, 282]}}, "conductivity_over_relaxation_time_1e18_per_ohm_m_s": {"300 K": [0.0091, 0.091, 0.9, 8.5], "600 K": [0.0078, 0.078, 0.78, 7.4], "900 K": [0.0067, 0.067, 0.67, 6.4]}, "conductivity_over_relaxation_time_by_axis_1e18_per_ohm_m_s": {"best conducting": {"300 K": [0.021, 0.21, 2.1, 20], "600 K": [0.018, 0.18, 1.8, 18], "900 K": [0.015, 0.15, 1.5, 15]}, "second": {"300 K": [0.0045, 0.045, 0.44, 3.9], "600 K": [0.0035, 0.035, 0.35, 3.2], "900 K": [0.003, 0.03, 0.3, 2.9]}, "third": {"300 K": [0.0016, 0.016, 0.16, 1.6], "600 K": [0.0016, 0.016, 0.16, 1.5], "900 K": [0.0016, 0.016, 0.16, 1.6]}}, "fermi_level_below_the_valence_band_top_eV": {"300 K": [-0.15, -0.09, -0.03, 0.05], "600 K": [-0.36, -0.24, -0.12, 0.01], "900 K": [-0.59, -0.41, -0.23, -0.04]}, "conductivity_mass_in_electron_masses": {"300 K": [3.1, 3.1, 3.1, 3.3], "600 K": [3.6, 3.6, 3.6, 3.8], "900 K": [4.2, 4.2, 4.2, 4.4]}, "seebeck_mass_in_electron_masses": {"300 K": [6.4, 6.4, 6.4, 6.2], "600 K": [5.3, 5.3, 5.3, 5.0], "900 K": [4.4, 4.4, 4.4, 4.2]}, "highest_power_factor_over_relaxation_time_1e10_W_per_m_K2_s": {"300 K": 20, "600 K": 31, "900 K": 34}, "doping_at_that_power_factor_per_cm3": {"300 K": 9e+20, "600 K": 1e+21, "900 K": 1e+21}, "seebeck_coefficient_at_that_power_factor_microvolt_per_K": {"300 K": 163, "600 K": 205, "900 K": 232}, "gap_of_these_bands_eV": 7.5}, "structure": {"cell": {"a": 5.053, "b": 8.613, "c": 8.282, "beta": 91.94}, "sites": [["Si", "4a", 0, 0.1262, 0], ["Si", "4a", 0.0026, 0.2096, 0.6257], ["O", "4a", 0.2995, 0.1562, 0.0661], ["O", "4a", 0.301, 0.2705, 0.6041], ["O", "4a", 0.4402, 0.4433, 0.0183], ["O", "4a", 0.4624, 0.328, 0.313]], "relaxed_in": "r²SCAN", "starting_structure": "a calculated one from the Materials Project"}, "ground_state": {"method": "r²SCAN", "program": "dft", "energy_above_hull_meV_per_atom": 8, "magnetic_order": "none"}, "notes_on_the_results": {"notes": ["The bands are r²SCAN's, corrected by a fit to HSE06's own levels at 60 k-points. Near the edges the fit misses a point that is left out of it by about 1 meV, on average.", "The bands have a gap of 7.50 eV, against a gap of 6.34 eV in r²SCAN with spin–orbit coupling.", "Within 0.3 eV of their top, the valence bands have maxima at Γ (one valley) and at Γ (one valley, 0.08 eV lower).", "The sums count the calculated bands' states within 1.2 eV of the band edges, with BoltzTraP2's limit on the Fermi function's argument (fd._FD_XMAX) set to 60. For the second set, our script finds the mean squared velocity at each energy in bins of 0.005 meV, on up to eight randomly shifted k-meshes.", "BoltzTraP2 interpolated the bands from 1,169 k-points that symmetry leaves distinct, and misses further points near the edges by about 1 meV. The crystal's lattice planes lie up to 8.3 Å apart, so each k-point near a band edge was put on a line of 16 across the zone, at right angles to those planes. As a check, the sums were repeated with lines of half as many, and with a Fourier series that is smoother from one line to the next, each time with other random shifts. That changes the given tables of Seebeck coefficients and conductivities by 1% or less, with a coefficient's size taken as at least 86 μV/K and at most 500.", "The highest power factor is sought among the dopings of 10¹⁷ to 10²¹ per cm³ that give the coefficient the carriers' own sign, and leave the Fermi level within 0.5 eV of the gap. At 600 and 900 K it is still rising at one of those limits.", "The remaining notes are on the crystal's structure and ground state.", "The crystal lies 8 meV per atom above another structure of this formula, a measured one (COD 9005017) in space group P3_221."]}, "run_times": {"this_property": ["r²SCAN+SOC single point with band energies, 11 runs (12 atoms, 48 k-points): from 10 s (bands at 12 k-points) to 3.2 min (bands at 213 k-points) on 16 vCPUs, summing to 8.3 min.", "Gaussian-process model of a hybrid's correction to the bands, 3 runs: 2 to 4 s each on 4 vCPUs (AMD EPYC), summing to 9 s.", "HSE06+SOC single point with band energies, 2 runs (12 atoms, 30 k-points, light settings): 2.0 min (bands at 20 k-points) and 2.9 min (bands at 28 k-points) on 16 vCPUs (AMD EPYC).", "BoltzTraP2, band interpolation and Boltzmann transport, 3 runs (12 atoms, 16 bands): from 38 s (645 irreducible k-points) to 47 s (1,169 irreducible k-points) on 4 vCPUs (AMD EPYC), summing to 2.1 min.", "BoltzTraP2, band interpolation and search for valleys (12 atoms, 16 bands, 323 irreducible k-points): 4 s on 4 vCPUs (AMD EPYC).", "Together these used 3.7 vCPU-hours."]}}